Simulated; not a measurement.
{"reaction": "ReEt(CO)5 → ReEt(CO)4 + CO", "what": "Loss of CO from pentacarbonyl(ethyl)rhenium as a neutral molecule, in the gas", "ligands": {"Et": "ethyl", "CO": "carbonyl"}, "about": "Each species is calculated as one uncharged molecule in vacuum, in its lowest form found, whatever its form in a real solid, liquid or vapour. Molecules are chosen to fill series, and some have never been made.", "series": ["Loss of CO from Re(CO)5Z as a neutral molecule, in the gas"], "method": {"program": "The DFT code, in Gaussian basis sets, with all electrons and scalar relativity (X2C).", "structures": "Shapes, conformers and spins were searched with the learned potential OrbMol-v2. The lowest few of each spin were then relaxed in PBE0-D3(BJ), which also gave the harmonic vibrations. That used x2c-TZVPPall on C and H, and the energies' basis on other atoms.", "energies": "Single points on those structures, each with a search for lower electronic states, in x2c-TZVPPall (quadruple zeta from K on) with added diffuse functions, and with no counterpoise correction. Open shells are unrestricted, and so is a singlet where that lowers it. Each species has the spin that is lowest in ωB97M-V, which is the main method. ωB97M(2) is a double hybrid. Its second-order term can fail badly for a partly filled d shell, above all in the first row.", "CCSD(T)": "On restricted Hartree–Fock orbitals, in x2c-TZVPPall, plus MP2's change on going to x2c-QZVPPall with added diffuse functions. Hf to Hg instead have cc-pwCVTZ-PP and cc-pwCVQZ-PP, with core potentials. The valence is correlated, with any shells just under it, and the rest is frozen. It isn't extrapolated to a complete basis.", "thermal_terms": "An ideal gas at 1 bar, of rigid rotors with PBE0-D3(BJ)'s unscaled harmonic vibrations. The entropy of modes under about 100 cm⁻¹ is damped by Grimme's formula. Only one conformer counts, so entropies and free energies of floppy molecules are rough. All the methods share these terms, and the spin–orbit shift.", "charges_and_bond_orders": "Intrinsic charges and spin populations come from the DFT code's own form of intrinsic atomic orbitals, and bond orders are Wiberg–Mayer indices in similar orbitals.", "spin_orbit_coupling": "Its shift is that of self-consistent two-component PBE0, in a triple-zeta basis with spin–orbit core potentials on heavy atoms. A light degenerate radical has its first-order lowering instead, and a free F, Cl or Br atom has its hydride's shift plus that lowering (an atom's from the DFT code's built-in PBE atom)."}, "check_against_measurements": "This reaction counts as unchecked, as the check had too few cases like it. On 25 measured binding enthalpies of neutral ligands (mostly CO on transition metals, and amines and ethers on group 13), ωB97M-V is off by a mean of 13 kJ/mol (12%), and misses the marks that were set beforehand.", "check_of_the_search": "Of 139 random reactions that were searched again, with 2.5 times the effort and other random starts, 0 of 263 species and 2 of 32 saddles came out over 4 kJ/mol lower. The largest fall in a barrier was 41 kJ/mol (13%). The reaction enthalpies moved by a mean of 0.1 kJ/mol (0.04%). That leaves out 1 whose repeat hadn't ended.", "products_less_reactants": {"enthalpy_at_298_K_kJ_per_mol": {"ωB97M-V": 111.5, "PBE0-D3(BJ)": 127.4, "r²SCAN-D4": 132.1, "ωB97M(2)": 116.4, "CCSD(T)": 111.8}, "agreement": "The 5 values agree on its sign. They span 21 kJ/mol, or 19% of ωB97M-V's.", "its_parts_kJ_per_mol": {"ωB97M-V electronic energy": 121.7, "spin–orbit shift": -0.7, "PBE0-D3(BJ) zero-point energy": -10.3, "heating to 298 K": 0.8}, "PBE0-D3(BJ)_entropy_at_298_K_J_per_mol_K": 135, "ωB97M-V_Gibbs_energy_at_1_bar_kJ_per_mol": {"298 K": 71, "500 K": 42, "700 K": 13}, "D3(BJ)_dispersion's_part_of_PBE0's_value_kJ_per_mol": 9.4}, "the_broken_bond_in_PBE0-D3(BJ)": {"ligand": "CO", "distances_Å": {"Re–C": 1.991}, "bond_order": 0.81, "relaxed_force_constant_N_per_m": 266, "ligand's_intrinsic_charge_e": -0.01, "ligand's_Bader_charge_e": -0.18, "electronic_energy_to_part_the_unrelaxed_fragments_kJ_per_mol": 227, "their_relaxation_afterwards_kJ_per_mol": {"the rest": -88, "the ligand": -1}}, "ceilings_on_the_rate": {"method": "A rough ceiling, as no path was searched: the equilibrium constant, times the rate at which the two products would rejoin if every collision of hard spheres 5 Å across did so, and at most kT/h. A barrier to rejoining, a change of spin or the need to line up makes the real rate lower, perhaps by powers of ten. It's the forward rate alone, in the high-pressure limit, so a small molecule at a reactor's pressure can be far slower, and a surface far faster. The rates aren't checked against measurements, and an error of 10 kJ/mol changes one 8-fold at 300 °C. The methods share their entropies, whose error can be tenfold too, and isn't in the spread.", "200 °C": {"log10_of_the_rate_per_s": {"ωB97M-V": 4.8, "PBE0-D3(BJ)": 3.0, "r²SCAN-D4": 2.5, "ωB97M(2)": 4.3, "CCSD(T)": 4.8}, "spread_across_methods_in_powers_of_ten": 2.3, "in_ωB97M-V": {"set_by": "the products' parting", "ΔH_kJ_per_mol": 110, "log10_of_the_prefactor_of_exp(−ΔH/RT)_per_s": 17.0}}, "300 °C": {"log10_of_the_rate_per_s": {"ωB97M-V": 7.0, "PBE0-D3(BJ)": 5.5, "r²SCAN-D4": 5.1, "ωB97M(2)": 6.5, "CCSD(T)": 7.0}, "spread_across_methods_in_powers_of_ten": 1.9, "in_ωB97M-V": {"set_by": "the products' parting", "ΔH_kJ_per_mol": 109, "log10_of_the_prefactor_of_exp(−ΔH/RT)_per_s": 16.9}}, "400 °C": {"log10_of_the_rate_per_s": {"ωB97M-V": 8.5, "PBE0-D3(BJ)": 7.3, "r²SCAN-D4": 6.9, "ωB97M(2)": 8.1, "CCSD(T)": 8.5}, "spread_across_methods_in_powers_of_ten": 1.6, "in_ωB97M-V": {"set_by": "the products' parting", "ΔH_kJ_per_mol": 108, "log10_of_the_prefactor_of_exp(−ΔH/RT)_per_s": 16.9}}}, "species": [{"species": "ReEt(CO)5", "name": "pentacarbonyl(ethyl)rhenium", "formula": "C7H5O5Re", "spin": "singlet", "spins_tried": ["singlet", "triplet", "quintet"], "starts_relaxed": {"by the learned potential": 36, "by DFT, until clearly higher": 5}, "in_PBE0-D3(BJ)": {"bonds_to_the_centre": [{"ligand": "Et", "count": 1, "distances_Å": {"Re–C": 2.292}, "bond_order": 0.5, "relaxed_force_constant_N_per_m": 146, "ligand's_intrinsic_charge_e": -0.31}, {"ligand": "CO", "count": 4, "distances_Å": {"Re–C": 1.99}, "bond_order": 0.82, "relaxed_force_constant_N_per_m": 267, "ligand's_intrinsic_charge_e": -0.02}, {"ligand": "CO", "count": 1, "distances_Å": {"Re–C": 1.962}, "bond_order": 0.94, "relaxed_force_constant_N_per_m": 314, "ligand's_intrinsic_charge_e": -0.1}], "angles_degrees": {"C–Re–C": [83, 84, 86, 89, 90, 92, 94, 95, 96, 169, 174, 178]}, "centre's_charge_e": {"intrinsic": 0.48, "Bader": 1.33}, "dipole_moment_D": 0.32, "highest_filled_level_eV": -7.38, "orbital_gap_eV": 5.61, "zero_point_energy_kJ_per_mol": 283.5, "entropy_at_298_K_J_per_mol_K": 525, "strongest_harmonic_infrared_bands_[cm⁻¹,km/mol]": [[412, 128], [619, 142], [637, 125], [2088, 1049], [2109, 3553]], "atoms_Å": "Re 0.000 0.000 0.000; C -1.293 -2.033 -2.210; C -0.602 -0.683 -2.104; H -0.687 -2.842 -1.796; H -2.251 -2.046 -1.686; H -1.498 -2.291 -3.255; H -1.239 0.087 -2.542; H 0.305 -0.695 -2.712; C -1.259 -1.324 0.789; O -1.982 -2.078 1.233; C 1.371 -1.427 -0.188; O 2.124 -2.261 -0.356; C 1.184 1.272 -0.971; O 1.842 1.984 -1.562; C 0.591 0.610 1.769; O 0.942 0.966 2.796; C -1.501 1.292 -0.151; O -2.375 2.003 -0.294"}}, {"species": "ReEt(CO)4", "name": "tetracarbonyl(ethyl)rhenium", "formula": "C6H5O4Re", "spin": "singlet", "spins_tried": ["singlet", "triplet", "quintet"], "starts_relaxed": {"by the learned potential": 38, "by DFT, until clearly higher": 6}, "in_PBE0-D3(BJ)": {"bonds_to_the_centre": [{"ligand": "Et", "count": 1, "distances_Å": {"Re–C": 2.184}, "bond_order": 0.53, "relaxed_force_constant_N_per_m": 198, "ligand's_intrinsic_charge_e": -0.24}, {"ligand": "CO", "count": 1, "distances_Å": {"Re–C": 1.95}, "bond_order": 0.98, "relaxed_force_constant_N_per_m": 331, "ligand's_intrinsic_charge_e": -0.11}, {"ligand": "CO", "count": 2, "distances_Å": {"Re–C": 1.983}, "bond_order": 0.85, "relaxed_force_constant_N_per_m": 266, "ligand's_intrinsic_charge_e": -0.04}, {"ligand": "CO", "count": 1, "distances_Å": {"Re–C": 1.913}, "bond_order": 1.13, "relaxed_force_constant_N_per_m": 376, "ligand's_intrinsic_charge_e": -0.06}], "angles_degrees": {"C–Re–C": [88, 93, 110, 157, 174]}, "centre's_charge_e": {"intrinsic": 0.49, "Bader": 1.28}, "dipole_moment_D": 3.31, "highest_filled_level_eV": -6.94, "orbital_gap_eV": 4.85, "zero_point_energy_kJ_per_mol": 259.9, "entropy_at_298_K_J_per_mol_K": 462, "strongest_harmonic_infrared_bands_[cm⁻¹,km/mol]": [[406, 80], [616, 94], [2062, 1270], [2089, 2560], [2192, 173]], "atoms_Å": "Re 0.000 0.000 0.000; C -1.981 1.116 0.801; C -0.955 1.960 0.115; H -2.936 1.042 0.284; H -1.713 -0.042 0.885; H -2.132 1.341 1.855; H -0.491 2.704 0.753; H -1.293 2.405 -0.815; C 0.184 -1.922 0.272; O 0.243 -3.050 0.457; C 0.923 0.432 1.702; O 1.482 0.706 2.654; C 1.688 0.135 -0.890; O 2.696 0.237 -1.425; C -0.855 -0.231 -1.774; O -1.314 -0.335 -2.810"}}, {"species": "CO", "name": "carbon monoxide", "formula": "CO", "smiles": "[C-]#[O+]", "spin": "singlet"}], "run_times": ["search over shapes, conformers and spins, with the learned potential OrbMol-v2, 3 runs (2 to 18 atoms): 11 to 215 s each on 4 vCPUs (AMD EPYC, Intel Xeon).", "PBE0-D3(BJ) relaxations and vibrations, in the DFT code, 2 runs (16 to 18 atoms): 1,704 to 2,677 s each on 8 vCPUs (AMD EPYC).", "single points in four functionals, with PBE0's charges and bond orders, in the DFT code, 2 runs (16 to 18 atoms): 291 to 299 s each on 8 vCPUs (AMD EPYC).", "PBE0-D3(BJ) relaxations and vibrations, in the DFT code (2 atoms): 6 s on 4 vCPUs (AMD EPYC).", "single points in four functionals, with PBE0's charges and bond orders, in the DFT code (2 atoms): 9 s on 4 vCPUs (AMD EPYC).", "PBE0 single points without and with spin–orbit coupling, in the DFT code, 2 runs (16 to 18 atoms): 21 to 27 s each on 8 vCPUs (AMD EPYC).", "CCSD(T) in a triple-zeta basis, and MP2 in a quadruple-zeta one, in the DFT code (18 atoms): 36 s on one H200.", "CCSD(T) in a triple-zeta basis, and MP2 in a quadruple-zeta one, in the DFT code (16 atoms): 645 s on 32 vCPUs (Intel Xeon).", "PBE0 single points without and with spin–orbit coupling, in the DFT code (2 atoms): 3 s on 4 vCPUs (AMD EPYC).", "CCSD(T) in a triple-zeta basis, and MP2 in a quadruple-zeta one, in the DFT code (2 atoms): 3 s on 4 vCPUs (AMD EPYC).", "PBE0-D3(BJ) single points of the two unrelaxed fragments, in the DFT code (16 atoms): 61 s on 8 vCPUs (AMD EPYC)."]}